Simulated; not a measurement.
{"formula": "SmPaGe2O8", "space_group": "I-4m2", "property": "refractive index and optical absorption", "method": {"name": "r²SCAN by independent particles, moved to HSE06's gap, without excitons, local fields, phonons or spin–orbit coupling", "program": "our DFT code", "known_error": "We have no test with 4f electrons held in the core, and in our tests on 54 other crystals with direct gaps over 1.2 eV, it missed the refractive index measured below the gap by 3% on average."}, "notes": ["The onsets share the error of HSE06's gap. In our three tests on gaps that end in an empty f level, HSE06 without spin–orbit coupling lay 0 to 1.1 eV above the measured optical gap.", "Coordinates of k are in the reciprocal axes of the conventional cell.", "The remaining notes are on the crystal's structure and ground state.", "Few compounds of Pa have been made, so a missing competing phase is likelier than usual.", "Sm is calculated as trivalent, with its 4f electrons held in the core, so their moment and levels are left out. Its PAW file is pslibrary's, regenerated with an added f projector that was set by agreement with VASP.", "Sm's empty 4f level may really lie below the conduction band, and narrow the gap.", "Where empty 5f levels set the gap, that in r²SCAN can be far narrower than a hybrid functional's, and we haven't tested it against measurement.", "With spin–orbit coupling a gap in r²SCAN is usually too narrow, so it needn't be nearer the real one than the gap without.", "The ground state's values with spin–orbit coupling are our DFT code's without it, plus the changes that VASP finds in r²SCAN, since our DFT code can't add it with our PAW files that hold 4f electrons in the core."], "caution": "Some of these results are doubtful; see the notes after them.", "values": {"refractive_index_at_long_wavelengths": 1.93, "electronic_permittivity": 3.72, "refractive_index_at_589_nm": 1.97, "refractive_index_at_589_nm_by_polarisation": {"across c": 1.94, "along c": 2.03}, "birefringence_at_long_wavelengths": 0.083, "birefringence_at_589_nm": 0.089, "abbe_number": 32, "onset_of_direct_absorption_at_1_per_μm_eV": 4.93, "onset_above_band_gap_eV": 0.05, "onset_of_direct_absorption_at_10_per_μm_eV": 4.99, "direct_absorption_at_589_nm_per_μm": 0, "efficiency_of_an_ideal_solar_cell_0.5_μm_thick_by_direct_absorption_percent": 0.0}, "structure": {"cell": {"a": 7.101, "c": 6.431}, "sites": [["Sm", "2a", 0, 0, 0], ["Pa", "2c", 0, 0.5, 0.25], ["Ge", "2b", 0, 0, 0.5], ["Ge", "2d", 0, 0.5, 0.75], ["O", "8i", 0.1895, 0, 0.6756], ["O", "8i", 0.3218, 0, 0.0623]], "relaxed_in": "r²SCAN", "starting_structure": "a calculated one from the Alexandria database"}, "ground_state": {"method": "r²SCAN", "program": "our DFT code", "energy_above_hull_meV_per_atom": 30, "magnetic_order_without_4f_moments": "none"}, "notes_on_the_results": {"notes": ["Every transition is moved up by 1.39 eV, which makes the least direct gap 4.92 eV, as in HSE06. The band gap in HSE06 is 4.87 eV, and without phonons nothing is absorbed between the two.", "The transition across r²SCAN's least direct gap, at the zone-boundary point k = (0.5, 0, 0.5), is weak: its Kane energy 2|p|²/m is 0.13 eV, as a mean over polarisations (0.19 across c and 0.00 along c). That is summed over the 2 transitions within about 0.03 eV of the lowest. No transition at that point up to 3.0 eV higher has a mean Kane energy of 1 eV. But absorption is strong just above that gap, so the transition across the least direct gap doesn't describe the edge.", "Up to 12 eV, the mean ε₂, smoothed by 0.1 eV, has peaks of 3.8 at 5.7 eV and 4.5 at 10.5 eV.", "If p, d or f levels of Pa form a band edge, spin–orbit coupling mixes them, which can brighten a weak or forbidden transition, though not one that parity forbids. The 4f electrons of Sm are held in the core, so every transition from or to them is missing, and the real crystal can absorb light below these onsets. r²SCAN misplaces the f levels of Pa, so the transitions from or to them are unreliable.", "Spin–orbit coupling, which is left out, narrows the least direct gap by an estimated 0.39 eV, and may move the onsets by as much.", "The remaining notes are on the crystal's structure and ground state.", "The ground state's band edges weren't searched for again with spin–orbit coupling, so its gap with that may be too wide."]}, "run_times": {"this_property": ["Our DFT code, HSE06 single point with band energies (12 atoms, 32 k-points, bands at 2 k-points): 33 s on 16 vCPUs (Intel Xeon).", "Our DFT code, r²SCAN single point with independent-particle optics (12 atoms, 5×5×5 k-mesh, 103 bands, k·p interpolation between the k-points): 71 s on 4 vCPUs (Intel Xeon).", "Our DFT code, r²SCAN single point with independent-particle optics (12 atoms, 5×5×5 k-mesh, 1 k-point for the optics, 38 empty bands): 26 s on 4 vCPUs (Intel Xeon).", "Together these used 15 vCPU-minutes."]}}